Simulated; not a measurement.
{"formula": "Ca2Pd4SbAs3", "space_group": "P-4m2", "property": "optical response and colour of a metal", "method": {"name": "r²SCAN", "program": "dft", "known_error": "In our tests on 21 metals, its reflectance near 633 nm missed the measured one by 4 percentage points in the median, but by 19 to 28 in copper, TiN and AuAl₂, and in an earlier test by 38 in VN."}, "notes": ["The spectrum is that of independent particles, without local fields or spin–orbit coupling. The free electrons' damping isn't calculated, but taken as 0.1 eV. The transitions between bands are smeared by 0.1 eV, and their lifetimes, which would smooth peaks and dips, are left out.", "A reflectance is a flat surface's at normal incidence, and the colour is that of its mirror reflection in daylight. They and ε are means over polarisations. The film is free-standing and has that mean ε, and the sunlight is AM1.5G. The sphere is far smaller than the wavelength, and a value for a range is a mean over photon energy. The dip is the lowest clear local minimum from 390 to 750 nm, and its place is only rough.", "The lowest plasmon is taken as the first energy at which ε₁ rises through zero with an ε₂ under 2, or under 5 if that zero is sharp. The strongest peak of energy loss can lie far higher. Over 8 eV ε₁ often grazes zero, so the plasmon can be many eV wide, and another zero could have counted. Its energy hasn't been tested against measurement."], "structure": {"cell": {"a": 4.334, "c": 10.601}, "sites": [["Ca", "2g", 0, 0.5, 0.2322], ["Pd", "1a", 0, 0, 0], ["Pd", "1b", 0.5, 0.5, 0], ["Pd", "2g", 0, 0.5, 0.6422], ["Sb", "1c", 0.5, 0.5, 0.5], ["As", "1d", 0, 0, 0.5], ["As", "2g", 0, 0.5, 0.871]], "relaxed_in": "r²SCAN", "starting_structure": "a calculated one from the Alexandria database"}, "values": {"unscreened_plasma_energy_of_free_electrons_eV": 4.02, "polarisation_of_plasmon_and_onset": "none, as they are those of the mean ε", "lowest_plasmon_eV": 14.2, "interband_onset_eV": null, "reflectance_percent": {"450 nm": 25, "550 nm": 52, "633 nm": 63, "650 nm": 65}, "permittivity_at_633_nm": {"ε1": -7.5, "ε2": 8.6}, "dip_in_reflectance": {"wavelength_nm": 450, "reflectance_percent": 25}, "interband_ε2": {"0.5 eV": 82, "0.75 eV": 45, "1 eV": 33, "1.25 eV": 28, "1.5 eV": 16, "2 eV": 7.9, "3 eV": 7.5, "5 eV": 7.5}, "plasmonic_quality_−ε1/ε2_at_633_nm": 0.87, "colour_CIELAB": {"L*": 77, "a*": 4, "b*": 29, "C*": 29}, "sunlight_absorbed_by_an_opaque_piece_percent": 39, "daylight_through_a_10_nm_film_percent": 53, "width_of_hyperbolic_range_eV": 0.0, "absorption_of_a_small_sphere_in_water_um2_per_um3": {"400 to 700 nm": 29, "700 to 1350 nm": 5.4}, "mean_interband_ε2_from_800_to_2500_nm": 37}, "ground_state": {"method": "r²SCAN", "program": "dft", "energy_above_hull_meV_per_atom": 66, "magnetic_order": "none"}, "notes_on_the_results": {"notes": ["The mean ε₁ first rises through zero at 2.53 eV, but with an ε₂ of 4.6 that is too damped to count as a plasmon. With such a loss a zero counts only if its width is under a fifth of its energy, and this one's width is 0.69 eV. The lowest zero that is sharp, or has little loss, is the plasmon at 14.20 eV. By axis, the lowest plasmons are: none under 8 eV (a zero at 2.47 eV is too damped) across c and 2.66 eV along c.", "Up to 8 eV, the mean ε₂ of the transitions between bands has local peaks of 8.5 at 3.5 eV and 6.7 at 7.5 eV. It is already over 1 at 0.3 eV, the lowest energy that is looked at, so no onset is given. A clear window, in which it stays under 1 just above the plasmon, is looked for only where the plasmon lies under 5 eV.", "Between 0.5 and 5 eV, a small sphere of it in water absorbs with its most prominent peak at 2.34 eV, where its cross-section for each volume is 45 μm² per μm³ and ε is −2.0 + 4.8i for the polarisation that absorbs most. The sphere's plasmon needs ε₁ near −3.5 and a small ε₂.", "From 6.69 eV to 7.03 eV, ε₁ is negative for one polarisation and positive for another, and that is the widest of several such stretches. But to count as hyperbolic it has to be larger in size than ε₂ in both, and no such range is 0.05 eV wide. Within that stretch it comes nearest at 6.88 eV, where ε is −0.31 + 5.3i across c and 1.5 + 4.7i along c."]}, "run_times": {"this_property": ["r²SCAN single point with independent-particle optics (10 atoms, 294 k-points, 147-point k-mesh for the optics, 166 bands, k·p interpolation between the k-points): 2.2 min on 4 vCPUs (AMD EPYC)."]}}